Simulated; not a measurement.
{"formula": "Tl3TbTm2Se6", "space_group": "C2/m", "property": "electric field gradients and quadrupole couplings", "method": {"name": "r²SCAN+rVV10", "program": "our DFT code", "known_error": "In our tests on 74 crystals, 83 quadrupole couplings of various elements lay typically 10% from the measured ones, and within 25% four times in five, though small ones can be far off."}, "notes": ["The gradients are for atoms at rest. Vzz is the tensor's principal value of largest size. A site's number counts its element's sites in the structure's order.", "Spin–orbit coupling is left out, which can move the gradients at and beside Tl. In our tests it moved some heavy elements' by next to nothing, and Bi's in Bi₂Se₃ by over half.", "We haven't compared a gradient at Tl1 and Tl2 with measurement, so the known error doesn't cover it.", "The remaining notes are on the crystal's structure and ground state.", "Tb and Tm are calculated as trivalent, with their 4f electrons held in the core, so those moments and levels are left out. Their PAW files are pslibrary's, regenerated with an added f projector that was set by agreement with VASP.", "Tm's empty 4f level may really lie below the conduction band, and narrow the gap.", "The gap in r²SCAN+rVV10 is typically 20 to 30% too narrow, by our tests.", "With spin–orbit coupling a gap in r²SCAN+rVV10 is usually too narrow, so it needn't be nearer the real one than the gap without.", "The ground state's values with spin–orbit coupling are our DFT code's without it, plus the changes that VASP finds in r²SCAN, since our DFT code can't add it with our PAW files that hold 4f electrons in the core."], "caution": "The crystal's structure or ground state is in some doubt; see the notes after the results.", "values": {"sites": {"Tl1": {"Vzz_1e21_V_per_m2": -6.78, "asymmetry": 0.13}, "Tl2": {"Vzz_1e21_V_per_m2": -6.63, "asymmetry": 0.1}, "Tb": {"Vzz_1e21_V_per_m2": null}, "Tm": {"Vzz_1e21_V_per_m2": null}, "Se1": {"Vzz_1e21_V_per_m2": 2.56, "asymmetry": 0.18, "Vzz_axis": "at 55° to its shortest bond (to Tm)"}, "Se2": {"Vzz_1e21_V_per_m2": 2.72, "asymmetry": 0.12, "Vzz_axis": "at 55° to its shortest bond (to Tm)"}}}, "structure": {"cell": {"a": 7.099, "b": 12.296, "c": 8.054, "beta": 107.09}, "sites": [["Tl", "2a", 0, 0, 0], ["Tl", "4g", 0, 0.3347, 0], ["Tb", "2d", 0, 0.5, 0.5], ["Tm", "4h", 0, 0.1668, 0.5], ["Se", "4i", 0.2298, 0, 0.7032], ["Se", "8j", 0.2373, 0.331, 0.7045]], "relaxed_in": "r²SCAN+rVV10", "starting_structure": "a calculated one from the Alexandria database"}, "ground_state": {"method": "r²SCAN+rVV10", "program": "our DFT code", "energy_above_hull_meV_per_atom": 0, "magnetic_order_without_4f_moments": "none"}, "notes_on_the_results": {"notes": ["In 10²¹ V/m², Vzz comes out as +2.18 (asymmetry 0.29) at Tb and +1.07 (asymmetry 0.20) at Tm. That isn't given as a value, since the 4f electrons are frozen as a round shell, which leaves out their own gradient.", "By Löwdin's projections, Se1's p orbital along the axis of Vzz holds 1.53 electrons, and the two across it 1.58 each on average; Se2's p orbital along the axis of Vzz holds 1.53 electrons, and the two across it 1.58 each on average. These counts move charge from anions to cations, so they compare only between sites with like neighbours, and to about 0.03 electron. In our tests an imbalance of under 0.2 electron followed the gradient poorly.", "The remaining notes are on the crystal's structure and ground state.", "The ground state's band edges weren't searched for again with spin–orbit coupling, so its gap with that may be too wide."]}, "run_times": {"this_property": ["Our DFT code, r²SCAN+rVV10 single point with electric field gradients (12 atoms, 108 k-points): 16 s on 16 vCPUs (Intel Xeon).", "Our DFT code, r²SCAN+rVV10 single point (12 atoms, 108 k-points): 8 s on 16 vCPUs (AMD EPYC).", "Together these used 6.4 vCPU-minutes."]}}